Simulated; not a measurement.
{"material": "Si₀.₅₃₁₂₅Ge₀.₄₆₈₇₅/Si₀.₁₂₅Ge₀.₈₇₅ on Si₀.₀₆₂₅Ge₀.₉₃₇₅(001)", "family": "junctions of silicon, germanium and tin", "design": {"substrate": "Si0.0625Ge0.9375", "face": "001", "first": "Si0.53125Ge0.46875", "second": "Si0.125Ge0.875"}, "junction": "Si₀.₅₃₁₂₅Ge₀.₄₆₈₇₅/Si₀.₁₂₅Ge₀.₈₇₅ on Si₀.₀₆₂₅Ge₀.₉₃₇₅(001)", "substrate": "Si0.0625Ge0.9375", "face": "001", "method": "VASP. Each layer is strained to the substrate's lattice and relaxed in r²SCAN+rVV10. Its band edges are HSE06's, plus the shift that spin–orbit coupling gives the valence edge in r²SCAN. A superlattice of the two, relaxed in r²SCAN, lines them up. An alloy's conduction edge is the centre of its lowest unfolded valley. Its valence edge comes from the centre of its cell's three top levels, split again by the standard three-band formula, with its parents' calculated splitting under this strain and the cell's own strength of spin–orbit coupling.", "check_against_measurements": {"summary": "Against 19 measured junctions on (001), the barrier for holes missed by 0.10 eV on average, which passed narrowly. Most were measured by only one laboratory each, 17 have pure silicon as one side, and only three differ in tin, by up to 10%. The four barriers for electrons all join silicon to alloys with at most 35% germanium, so those in germanium-rich or tin alloys are unchecked, as are junctions of germanium with its tin alloys, the (110) face and the gaps.", "properties": {"barrier for holes": {"bar": "met", "least_change_taken_as_resolved": "0.2 eV"}, "barrier for electrons": {"bar": "missed, with only four measured junctions against the six needed, though those were 0.05 eV off on average", "least_change_taken_as_resolved": "0.2 eV"}}}, "limits": "The atoms are at rest and the interfaces abrupt. Each layer is taken as coherent and uniform, whether or not it could be grown so. This method's gaps are mostly too small, by up to about 0.3 eV in cubic III–V compounds, 0.5 in cubic II–VI ones and 0.9 in ZnO, so it can close a narrow gap that is really open. Against the centre of the top levels in cells of 256 atoms, in r²SCAN without spin–orbit coupling, an alloy's valence edge was mostly within 0.04 eV, but up to 0.12 too low in alloys of very unlike anions, whose highest, partly localised level lay up to 0.18 above it. The small cell also mixes the valleys, so the conduction edge can lie 0.3 eV above the cell's lowest level, and is then uncertain by about 0.1.", "definition": "A barrier is the step in energy that a carrier meets in passing from the first layer into the second, as the mean of the superlattice's two interfaces. For electrons it is the second layer's conduction edge less the first's, and for holes the first layer's valence edge less the second's.", "barriers_eV": {"HSE06": {"electrons": 0.375, "holes": -0.173}, "HSE06 with spin–orbit coupling": {"electrons": 0.375, "holes": -0.231}}, "alignment_as_calculated": "of type II, with electrons in the first layer and holes in the second, whose edges lie 0.46 eV apart", "first_layer": {"material": "Si0.53125Ge0.46875", "cell": "one special quasirandom structure of 32 atoms", "unstrained_a_by_Vegards_law_A": 5.534, "mean_strain_in_plane_percent": 1.86, "strain_along_growth_axis_percent": -1.6, "mean_tensile_stress_in_plane_GPa": 3.1, "mean_bond_lengths_A": {"Ge–Ge": 2.456, "Si–Ge": 2.416, "Si–Si": 2.377}, "band_gap_eV": {"HSE06": 0.709, "HSE06 with spin–orbit coupling": 0.69}, "HSE06_valleys_above_conduction_edge_eV": {"Δ": [0.35, 0.35, 0.0], "X": [0.46, 0.46, 0.15], "L": [0.53, 0.55, 0.55, 0.53], "Γ": [1.48]}, "splitting_of_top_two_valence_bands_from_its_parents_under_this_strain_eV": 0.205, "small_cells_own_highest_level_above_the_valence_edge_eV": -0.006, "structure_before_relaxing": {"cell_A": [[7.972, 0.0, 0.0], [0.0, 7.972, 0.0], [0.0, 0.0, 10.878]], "symbols": ["Ge", "Si", "Si", "Ge", "Ge", "Si", "Ge", "Si", "Ge", "Si", "Si", "Si", "Si", "Si", "Ge", "Ge", "Si", "Ge", "Si", "Si", "Si", "Ge", "Ge", "Ge", "Si", "Ge", "Si", "Ge", "Si", "Ge", "Ge", "Si"], "positions_A": [[0.0, 0.0, 0.68], [1.993, 0.0, 2.04], [1.993, 1.993, 3.399], [0.0, 1.993, 4.759], [0.0, 0.0, 6.119], [1.993, 0.0, 7.478], [1.993, 1.993, 8.838], [0.0, 1.993, 10.198], [0.0, 3.986, 0.68], [1.993, 3.986, 2.04], [1.993, 5.979, 3.399], [0.0, 5.979, 4.759], [0.0, 3.986, 6.119], [1.993, 3.986, 7.478], [1.993, 5.979, 8.838], [0.0, 5.979, 10.198], [3.986, 0.0, 0.68], [5.979, 0.0, 2.04], [5.979, 1.993, 3.399], [3.986, 1.993, 4.759], [3.986, 0.0, 6.119], [5.979, 0.0, 7.478], [5.979, 1.993, 8.838], [3.986, 1.993, 10.198], [3.986, 3.986, 0.68], [5.979, 3.986, 2.04], [5.979, 5.979, 3.399], [3.986, 5.979, 4.759], [3.986, 3.986, 6.119], [5.979, 3.986, 7.478], [5.979, 5.979, 8.838], [3.986, 5.979, 10.198]]}, "structure_after_relaxing": {"cell_A": [[7.972, 0.0, 0.0], [0.0, 7.972, 0.0], [0.0, 0.0, 10.891]], "symbols": ["Ge", "Si", "Si", "Ge", "Ge", "Si", "Ge", "Si", "Ge", "Si", "Si", "Si", "Si", "Si", "Ge", "Ge", "Si", "Ge", "Si", "Si", "Si", "Ge", "Ge", "Ge", "Si", "Ge", "Si", "Ge", "Si", "Ge", "Ge", "Si"], "positions_A": [[0.03, 0.03, 0.704], [2.019, -0.001, 2.073], [2.035, 1.996, 3.382], [0.016, 2.02, 4.73], [0.031, -0.029, 6.101], [2.022, 0.001, 7.46], [1.974, 1.997, 8.815], [0.016, 1.993, 10.211], [0.03, 3.956, 0.703], [2.023, 3.986, 2.067], [1.976, 5.974, 3.382], [0.015, 5.953, 4.732], [0.03, 4.015, 6.102], [1.998, 3.986, 7.439], [2.036, 5.976, 8.814], [0.016, 5.979, 10.209], [3.956, -0.029, 0.706], [5.951, -0.001, 2.078], [5.94, 1.997, 3.436], [3.972, 1.994, 4.765], [3.957, 0.029, 6.105], [5.95, 0.001, 7.463], [5.998, 1.997, 8.873], [3.968, 1.997, 10.26], [3.956, 4.015, 0.704], [5.947, 3.986, 2.071], [5.996, 5.974, 3.436], [3.97, 5.978, 4.765], [3.957, 3.958, 6.105], [5.975, 3.986, 7.441], [5.937, 5.975, 8.873], [3.969, 5.975, 10.259]]}}, "second_layer": {"material": "Si0.125Ge0.875", "cell": "one special quasirandom structure of 32 atoms", "unstrained_a_by_Vegards_law_A": 5.623, "mean_strain_in_plane_percent": 0.25, "strain_along_growth_axis_percent": -0.22, "mean_tensile_stress_in_plane_GPa": 0.5, "mean_bond_lengths_A": {"Ge–Ge": 2.447, "Si–Ge": 2.408, "Si–Si": 2.372}, "band_gap_eV": {"HSE06": 0.91, "HSE06 with spin–orbit coupling": 0.834}, "HSE06_valleys_above_conduction_edge_eV": {"L": [0.02, 0.0, 0.01, 0.01], "Δ": [0.13, 0.12, 0.07], "X": [0.28, 0.23, 0.2], "Γ": [0.3]}, "splitting_of_top_two_valence_bands_from_its_parents_under_this_strain_eV": 0.023, "small_cells_own_highest_level_above_the_valence_edge_eV": 0.0, "structure_before_relaxing": {"cell_A": [[7.972, 0.0, 0.0], [0.0, 7.972, 0.0], [0.0, 0.0, 11.22]], "symbols": ["Si", "Si", "Ge", "Ge", "Ge", "Ge", "Ge", "Ge", "Ge", "Ge", "Ge", "Ge", "Ge", "Ge", "Ge", "Ge", "Ge", "Ge", "Ge", "Si", "Ge", "Ge", "Ge", "Si", "Ge", "Ge", "Ge", "Ge", "Ge", "Ge", "Ge", "Ge"], "positions_A": [[0.0, 0.0, 0.701], [1.993, 0.0, 2.104], [1.993, 1.993, 3.506], [0.0, 1.993, 4.909], [0.0, 0.0, 6.311], [1.993, 0.0, 7.714], [1.993, 1.993, 9.116], [0.0, 1.993, 10.519], [0.0, 3.986, 0.701], [1.993, 3.986, 2.104], [1.993, 5.979, 3.506], [0.0, 5.979, 4.909], [0.0, 3.986, 6.311], [1.993, 3.986, 7.714], [1.993, 5.979, 9.116], [0.0, 5.979, 10.519], [3.986, 0.0, 0.701], [5.979, 0.0, 2.104], [5.979, 1.993, 3.506], [3.986, 1.993, 4.909], [3.986, 0.0, 6.311], [5.979, 0.0, 7.714], [5.979, 1.993, 9.116], [3.986, 1.993, 10.519], [3.986, 3.986, 0.701], [5.979, 3.986, 2.104], [5.979, 5.979, 3.506], [3.986, 5.979, 4.909], [3.986, 3.986, 6.311], [5.979, 3.986, 7.714], [5.979, 5.979, 9.116], [3.986, 5.979, 10.519]]}, "structure_after_relaxing": {"cell_A": [[7.972, 0.0, 0.0], [0.0, 7.972, 0.0], [0.0, 0.0, 11.221]], "symbols": ["Si", "Si", "Ge", "Ge", "Ge", "Ge", "Ge", "Ge", "Ge", "Ge", "Ge", "Ge", "Ge", "Ge", "Ge", "Ge", "Ge", "Ge", "Ge", "Si", "Ge", "Ge", "Ge", "Si", "Ge", "Ge", "Ge", "Ge", "Ge", "Ge", "Ge", "Ge"], "positions_A": [[0.027, 0.006, 0.73], [1.975, 0.009, 2.082], [2.016, 1.961, 3.5], [0.004, 1.989, 4.903], [-0.0, 0.005, 6.32], [2.002, 0.009, 7.714], [2.018, 1.988, 9.147], [0.005, 1.962, 10.549], [0.0, 3.981, 0.708], [2.001, 3.977, 2.104], [1.992, 6.01, 3.47], [0.004, 5.983, 4.904], [0.004, 3.981, 6.313], [1.998, 3.976, 7.721], [1.994, 5.983, 9.116], [0.005, 6.011, 10.549], [3.959, 0.028, 0.702], [5.999, 0.01, 2.081], [5.955, 1.987, 3.525], [3.981, 1.984, 4.896], [3.986, 0.028, 6.288], [5.969, 0.009, 7.715], [5.955, 1.984, 9.154], [3.982, 1.988, 10.526], [3.985, 3.958, 0.677], [5.97, 3.977, 2.105], [5.978, 5.984, 3.494], [3.981, 5.988, 4.896], [3.981, 3.958, 6.281], [5.973, 3.977, 7.721], [5.979, 5.988, 9.123], [3.982, 5.984, 10.526]]}}, "superlattice_before_relaxing": {"cell_A": [[7.972, 0.0, 0.0], [0.0, 7.972, 0.0], [0.0, 0.0, 33.169]], "symbols": ["Ge", "Si", "Si", "Ge", "Ge", "Si", "Ge", "Si", "Ge", "Si", "Si", "Si", "Si", "Si", "Ge", "Ge", "Si", "Ge", "Si", "Si", "Si", "Ge", "Ge", "Ge", "Si", "Ge", "Si", "Ge", "Si", "Ge", "Ge", "Si", "Ge", "Si", "Si", "Ge", "Ge", "Si", "Si", "Si", "Si", "Ge", "Si", "Si", "Si", "Ge", "Si", "Ge", "Si", "Si", "Ge", "Ge", "Ge", "Ge", "Ge", "Ge", "Ge", "Ge", "Ge", "Ge", "Ge", "Ge", "Ge", "Ge", "Ge", "Ge", "Ge", "Si", "Ge", "Ge", "Ge", "Si", "Ge", "Ge", "Ge", "Ge", "Ge", "Ge", "Ge", "Ge", "Si", "Si", "Ge", "Ge", "Ge", "Ge", "Ge", "Ge", "Ge", "Ge", "Ge", "Si", "Ge", "Ge", "Ge", "Ge"], "positions_A": [[0.03, 0.03, 0.704], [2.019, 7.971, 2.073], [2.035, 1.996, 3.382], [0.016, 2.02, 4.73], [0.031, 7.943, 6.101], [2.022, 0.001, 7.46], [1.974, 1.997, 8.815], [0.016, 1.993, 10.211], [0.03, 3.956, 0.703], [2.023, 3.986, 2.067], [1.976, 5.974, 3.382], [0.015, 5.953, 4.732], [0.03, 4.015, 6.102], [1.998, 3.986, 7.439], [2.036, 5.976, 8.814], [0.016, 5.979, 10.209], [3.956, 7.943, 0.706], [5.951, 7.971, 2.078], [5.94, 1.997, 3.436], [3.972, 1.994, 4.765], [3.957, 0.029, 6.105], [5.95, 0.001, 7.463], [5.998, 1.997, 8.873], [3.968, 1.997, 10.26], [3.956, 4.015, 0.704], [5.947, 3.986, 2.071], [5.996, 5.974, 3.436], [3.97, 5.978, 4.765], [3.957, 3.958, 6.105], [5.975, 3.986, 7.441], [5.937, 5.975, 8.873], [3.969, 5.975, 10.259], [0.03, 0.03, 11.595], [2.019, 7.971, 12.965], [2.035, 1.996, 14.274], [0.016, 2.02, 15.621], [0.03, 3.956, 11.595], [2.023, 3.986, 12.959], [1.976, 5.974, 14.274], [0.015, 5.953, 15.623], [3.956, 7.943, 11.597], [5.951, 7.971, 12.969], [5.94, 1.997, 14.327], [3.972, 1.994, 15.657], [3.956, 4.015, 11.596], [5.947, 3.986, 12.963], [5.996, 5.974, 14.328], [3.97, 5.978, 15.657], [0.027, 0.006, 17.067], [1.975, 0.009, 18.419], [2.016, 1.961, 19.837], [0.004, 1.989, 21.241], [7.972, 0.005, 22.657], [2.002, 0.009, 24.052], [2.018, 1.988, 25.484], [0.005, 1.962, 26.886], [0.0, 3.981, 17.045], [2.001, 3.977, 18.442], [1.992, 6.01, 19.807], [0.004, 5.983, 21.241], [0.004, 3.981, 22.65], [1.998, 3.976, 24.058], [1.994, 5.983, 25.453], [0.005, 6.011, 26.886], [3.959, 0.028, 17.039], [5.999, 0.01, 18.418], [5.955, 1.987, 19.862], [3.981, 1.984, 21.233], [3.986, 0.028, 22.625], [5.969, 0.009, 24.052], [5.955, 1.984, 25.491], [3.982, 1.988, 26.864], [3.985, 3.958, 17.014], [5.97, 3.977, 18.442], [5.978, 5.984, 19.831], [3.981, 5.988, 21.233], [3.981, 3.958, 22.618], [5.973, 3.977, 24.058], [5.979, 5.988, 25.46], [3.982, 5.984, 26.863], [0.027, 0.006, 28.288], [1.975, 0.009, 29.641], [2.016, 1.961, 31.059], [0.004, 1.989, 32.462], [0.0, 3.981, 28.266], [2.001, 3.977, 29.663], [1.992, 6.01, 31.029], [0.004, 5.983, 32.462], [3.959, 0.028, 28.26], [5.999, 0.01, 29.639], [5.955, 1.987, 31.083], [3.981, 1.984, 32.454], [3.985, 3.958, 28.236], [5.97, 3.977, 29.663], [5.978, 5.984, 31.052], [3.981, 5.988, 32.454]]}, "superlattice_after_relaxing": {"cell_A": [[7.972, 0.0, 0.0], [0.0, 7.972, 0.0], [0.0, 0.0, 33.169]], "symbols": ["Ge", "Si", "Si", "Ge", "Ge", "Si", "Ge", "Si", "Ge", "Si", "Si", "Si", "Si", "Si", "Ge", "Ge", "Si", "Ge", "Si", "Si", "Si", "Ge", "Ge", "Ge", "Si", "Ge", "Si", "Ge", "Si", "Ge", "Ge", "Si", "Ge", "Si", "Si", "Ge", "Ge", "Si", "Si", "Si", "Si", "Ge", "Si", "Si", "Si", "Ge", "Si", "Ge", "Si", "Si", "Ge", "Ge", "Ge", "Ge", "Ge", "Ge", "Ge", "Ge", "Ge", "Ge", "Ge", "Ge", "Ge", "Ge", "Ge", "Ge", "Ge", "Si", "Ge", "Ge", "Ge", "Si", "Ge", "Ge", "Ge", "Ge", "Ge", "Ge", "Ge", "Ge", "Si", "Si", "Ge", "Ge", "Ge", "Ge", "Ge", "Ge", "Ge", "Ge", "Ge", "Si", "Ge", "Ge", "Ge", "Ge"], "positions_A": [[0.025, 0.003, 0.715], [2.024, 7.975, 2.066], [2.031, 1.998, 3.375], [0.017, 2.022, 4.728], [0.031, 7.937, 6.092], [2.023, 0.0, 7.456], [1.973, 2.0, 8.809], [0.017, 1.995, 10.207], [0.032, 3.98, 0.7], [2.033, 3.981, 2.048], [1.99, 5.971, 3.367], [0.016, 5.949, 4.708], [0.031, 4.019, 6.093], [1.997, 3.987, 7.432], [2.038, 5.973, 8.811], [0.018, 5.978, 10.206], [3.96, 7.993, 0.695], [5.946, 7.975, 2.08], [5.943, 2.001, 3.432], [3.971, 1.995, 4.757], [3.955, 0.03, 6.099], [5.947, 0.0, 7.459], [5.997, 2.0, 8.871], [3.966, 2.003, 10.264], [3.953, 3.964, 0.658], [5.937, 3.98, 2.05], [5.983, 5.969, 3.423], [3.97, 5.976, 4.766], [3.956, 3.956, 6.1], [5.975, 3.987, 7.434], [5.935, 5.973, 8.872], [3.967, 5.97, 10.262], [0.034, 0.032, 11.587], [2.019, 7.972, 12.96], [2.03, 1.987, 14.28], [0.014, 1.959, 15.637], [0.032, 3.955, 11.595], [2.012, 3.988, 12.976], [1.965, 5.987, 14.284], [0.014, 6.014, 15.66], [3.953, 7.942, 11.591], [5.952, 7.971, 12.954], [5.946, 1.981, 14.328], [3.976, 1.986, 15.643], [3.955, 4.018, 11.618], [5.96, 3.988, 12.981], [6.01, 5.993, 14.332], [3.975, 5.987, 15.632], [0.033, -0.016, 17.037], [1.969, 0.005, 18.413], [2.01, 1.961, 19.827], [0.002, 1.989, 21.236], [7.971, 0.007, 22.656], [2.002, 0.01, 24.054], [2.017, 1.989, 25.491], [0.003, 1.962, 26.899], [0.007, 4.005, 17.011], [1.994, 3.981, 18.433], [1.989, 6.011, 19.805], [0.003, 5.983, 21.24], [0.003, 3.98, 22.65], [1.998, 3.976, 24.059], [1.994, 5.983, 25.459], [0.004, 6.009, 26.9], [3.953, 0.025, 17.04], [6.006, 0.005, 18.401], [5.961, 1.988, 19.842], [3.982, 1.985, 21.218], [3.986, 0.03, 22.62], [5.969, 0.01, 24.053], [5.956, 1.985, 25.495], [3.984, 1.988, 26.87], [3.98, 3.962, 17.013], [5.978, 3.981, 18.422], [5.982, 5.984, 19.822], [3.982, 5.988, 21.225], [3.982, 3.957, 22.613], [5.974, 3.976, 24.059], [5.98, 5.987, 25.464], [3.984, 5.983, 26.868], [0.024, 0.006, 28.305], [1.981, 0.009, 29.647], [2.026, 1.956, 31.07], [0.011, 1.985, 32.463], [-0.003, 3.98, 28.29], [2.009, 3.975, 29.676], [2.002, 6.013, 31.037], [0.012, 5.984, 32.462], [3.961, 0.028, 28.265], [5.992, 0.009, 29.66], [5.943, 1.983, 31.114], [3.97, 1.977, 32.508], [3.988, 3.957, 28.244], [5.961, 3.975, 29.69], [5.967, 5.986, 31.079], [3.97, 5.994, 32.499]]}, "run_times": ["r²SCAN+rVV10 relaxation of a strained layer in VASP, 2 runs (32 atoms): 1,257 to 1,319 s each on 16 vCPUs (AMD EPYC, Intel Xeon).", "r²SCAN and HSE06 levels of a strained layer in VASP, 2 runs (32 atoms): 1,390 to 2,419 s each on 16 vCPUs (AMD EPYC).", "r²SCAN levels of a strained layer, without and with spin–orbit coupling, in VASP, 2 runs (32 atoms): 474 to 636 s each on 16 vCPUs (AMD EPYC, Intel Xeon).", "r²SCAN relaxation of the superlattice in VASP (96 atoms): 910 s on 60 vCPUs (AMD EPYC)."]}